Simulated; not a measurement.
{"formula": "CdRh2O4", "space_group": "Fd-3m", "property": "surface energy and band edges", "of": {"face": "(1 1 1)", "termination": "half a plane of Rh, with Cd at 0.63 Å beneath it as cut"}, "method": {"name": "r²SCAN on a slab, with HSE06 for the band edges that are marked so", "program": "dft", "known_error": "In our tests on ten faces, ionisation energies were on average 0.4 eV off in HSE06 and 0.8 in r²SCAN, and up to 1.1 and 1.7 too low (MgO), and seven faces' affinities 0.3 and 0.4 eV off on average, and up to 0.9 and 1.2; the surface energy is untested."}, "notes": ["The band edges given are the crystal's own.", "The surface stress is rough: in our test on one face of a metal, it went from 0.8 to 1.9 N/m with the mesh and the thickness.", "The cut leaves half of one plane on each side, and a face that ends in a whole plane can have very different values.", "The cut breaks 9.0 Rh–O (2.05 Å) and 6.0 Cd–O (2.18 Å) bonds per nm², for the two new faces together.", "The slab is bare and stoichiometric. A learned potential (PET-OMat) chose its cut and starting positions, from which r²SCAN relaxed it, with its middle held. A reconstruction may have been missed.", "The remaining notes are on the crystal's structure and ground state.", "The gap of an oxide of Zn, Cd, In or tetravalent Sn in r²SCAN is often half the real one."], "caution": "Some of these results are doubtful; see the notes after them.", "structure": {"origin_choice": 2, "cell": {"a": 8.795}, "sites": [["Cd", "8a", 0.125, 0.125, 0.125], ["Rh", "16d", 0.5, 0.5, 0.5], ["O", "32e", 0.2679, 0.2679, 0.2679]], "relaxed_in": "r²SCAN", "starting_structure": "a measured one from the Crystallography Open Database", "slab": {"atoms": 112, "thickness_A": 20.3, "surface_cell": {"a": 6.22, "b": 10.77, "gamma": 90.0}}}, "values": {"surface_energy_J_per_m2": 1.77, "ionisation_energy_eV": 4.01, "electron_affinity_eV": 2.75, "ionisation_energy_hse06_eV": 4.48, "electron_affinity_hse06_eV": 1.73, "work_function_eV": 3.58, "gap_at_face_eV": 0.0, "tensile_surface_stress_averaged_over_directions_N_per_m": -0.8, "outer_atoms_move_out_from_slab_middle_A": {"Rh": -0.04}}, "ground_state": {"method": "r²SCAN", "program": "dft", "energy_above_hull_meV_per_atom": 0, "magnetic_order": "none"}, "notes_on_the_results": {"notes": ["The face has states of its own at the Fermi level. Moments or a larger reconstruction could open a gap and lower the energy.", "HSE06 was run on a mesh that is coarse for a slab with no gap, so its band edges are less sure.", "HSE06 changes the step in potential across the face by 0.5 eV, far more than usual, so its band edges are less sure.", "Another cut of this face, which the learned potential puts about as low or lower, wasn't calculated to the end or failed a check."]}, "run_times": {"this_property": ["The learned potential PET-OMat, first guess at the structure, which DFT may not use (14 atoms): 12 s on 4 vCPUs (AMD EPYC).", "The learned potential PET-OMat, screening and relaxations of candidate slabs, 3 runs (at most 128 atoms): from 2.6 min (1 face) to 7.6 min (7 faces) on 16 vCPUs (AMD EPYC), summing to 13 min.", "r²SCAN single point, 18 runs: from 14 s (56 atoms, 16 k-points, cell with vacuum) to 7.7 min (168 atoms, 35 k-points, cell with vacuum) on 16 vCPUs, summing to 35 min.", "r²SCAN single point, 8 runs: from 7 s (14 atoms, 80 k-points) to 89 s (14 atoms, 1,323 k-points) on 4 vCPUs, summing to 4.7 min.", "r²SCAN relaxation in a fixed cell, 8 runs (cell with vacuum): from 37 s (84 atoms, 4 k-points, 10 steps) to 3.0 min (168 atoms, 15 k-points, 5 steps) on 16 vCPUs (AMD EPYC), summing to 11 min.", "r²SCAN single point with band energies, 3 runs (cell with vacuum): from 4.0 min (140 atoms, 16 k-points, bands at 16 k-points) to 12 min (168 atoms, 35 k-points, bands at 14 k-points) on 16 vCPUs (Intel Xeon), summing to 23 min.", "r²SCAN single point with band energies, 2 runs (14 atoms, bands at 1 k-point): 7 s (4×4×4 k-mesh) and 8 s (5×5×5 k-mesh) on 4 vCPUs (Intel Xeon).", "HSE06 single point with band energies (14 atoms, 5×5×5 k-mesh, bands at 2 k-points): 20 s on 16 vCPUs (AMD EPYC).", "HSE06 single point, 2 runs (84 atoms, cell with vacuum): 2.2 min (4 k-points) and 11 min (8 k-points) on 16 vCPUs.", "Together these used 26 vCPU-hours.", "These runs were for 7 cuts of its faces together."]}}